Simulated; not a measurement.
{"formula": "ThCr2Ge2", "space_group": "I4/mmm", "property": "magnetic moments under pressure", "method": {"name": "r²SCAN, from cells of slightly less and more volume with the shape and atoms relaxed, at 0 K", "program": "dft", "known_error": "In our tests of r²SCAN on three strongly magnetic metals, the net moment's fall with pressure was within 12% of the measured one in two of them, but three times too small in YFe₂, and in 29 crystals whose d ln m/d ln V was 1 or more, another meta-GGA found no magnetic order in half, and typically differed by a factor of two in the rest."}, "notes": ["r²SCAN can give V, Cr or Mn moments that are too large, or that the real metal lacks, and may then make it far too soft. In one test, on ten metals in which a third or more of the atoms were of those elements and had at least 1 μB, three bulk moduli were 24 to 43% below the measured ones, and the rest within 18%.", "The values leave out spin–orbit coupling.", "The remaining notes are on the crystal's structure and ground state.", "r²SCAN can give a metal moments that are too large, or that the real one lacks, and can choose the wrong order.", "r²SCAN's large moments on Cr made several metals' volumes over 5% too large in our tests."], "structure": {"cell": {"a": 4.197, "c": 10.775}, "sites": [["Th", "2a", 0, 0, 0], ["Cr", "4d", 0, 0.5, 0.25], ["Ge", "4e", 0, 0, 0.3835]], "relaxed_in": "r²SCAN", "starting_structure": "a calculated one from the Materials Project"}, "values": {"log_moment_slope_with_log_volume": 0.67, "hydrostatic_bulk_modulus_GPa": 108}, "ground_state": {"method": "r²SCAN", "program": "dft", "energy_above_hull_meV_per_atom": 0, "magnetic_order": "antiferromagnetic"}, "notes_on_the_results": {"notes": ["With 2% less and more volume (steps of 0.02 in ln V), and the shape and atoms relaxed, in the same magnetic order, the pressure changes by +2.24 and −2.06 GPa, which is a bulk modulus of 108 GPa. Each 1% of volume changes a by 0.33% and c by 0.35%.", "The integral of the spin density's size, which is 1.60 μB per atom, changes by −1.38% when squeezed and by +1.32% when stretched, so d ln m/d ln V is 0.67."]}, "run_times": {"this_property": ["r²SCAN relaxation in a fixed cell, 5 runs (5 atoms, 864 k-points, spin-polarised): from 13 s (2 steps) to 19 s (3 steps) on 16 vCPUs (AMD EPYC), summing to 77 s."]}}